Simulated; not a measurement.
{"formula": "CuScO2", "space_group": "R-3m", "property": "point defect", "of": {"defect": "N on O's site"}, "method": {"name": "r²SCAN supercell at one k-point, searched from several starting structures in PBEsol, corrected for its size, and set against HSE06's band edges", "program": "VASP 6.6.1, with our DFT code for the band edges and the permittivity, and pydefect 0.10.1 for the correction", "known_error": "Twenty-four acceptors' levels were 0.26 eV from measured ones on average, and mostly too deep, and localised holes were up to 0.8 eV too deep; formation energies were 0.5 eV off for Schottky and Frenkel pairs, nearly all in halides, and a like calculation of neutral oxygen vacancies was 0.8 eV off."}, "notes": ["Charges from +1 to −1 were calculated, in a supercell of 60 atoms whose images lie 9.6 Å apart. There, at one mean-value k-point, away from Γ, VASP relaxed six defect structures with PBEsol, and then, with r²SCAN, the best at each charge that the defect held. A relaxation stops, often at its first step in the second functional, once it is predicted to gain under 4 meV more in the first or 8 meV in the second, and that gain is counted. One that runs out of steps may have up to 50 meV left. The size correction (after Kumagai and Oba) uses a static permittivity of 8.0 to 14.8 by axis.", "N₂ and O₂ are taken as no richer than at 1000 K and 1 bar, and all else is at 0 K.", "The remaining notes are on the crystal's structure and ground state.", "r²SCAN binds monovalent Cu in oxides too weakly against divalent Cu and the metal, by about 0.1 eV for each Cu atom in our test against measurement. So it makes Cu₂O unstable against CuO and Cu, though the real one is stable.", "r²SCAN puts Cu's and Ag's filled d levels too high, so such a compound's gap is typically 0.8 to 1.5 eV too narrow, and can close."], "caution": "Some of these results are doubtful; see the notes after them.", "structure": {"cell": {"a": 3.216, "c": 17.031}, "sites": [["Cu", "3a", 0, 0, 0], ["Sc", "3b", 0, 0, 0.5], ["O", "6c", 0, 0, 0.107]], "relaxed_in": "r²SCAN", "starting_structure": "a measured one from the Crystallography Open Database"}, "values": {"host_band_gap_eV": 3.6, "stable_charges": [0, -1], "further_charges_may_be_stable": true, "transition_levels": [{"charges": "0/-1", "above_valence_band_eV": 0.74, "below_conduction_band_eV": 2.85, "kind": "hole localised at the defect"}], "formation_energy_with_fermi_level_at_valence_band_top_eV": {"0": 4.25, "-1": 4.99}, "formation_energy_with_fermi_level_in_mid_gap_eV": 3.19, "growth_for_these_energies": {"favours_the_defect": "most", "chemical_potentials_from_elements_at_0_K_eV": {"N": -1.03, "O": -1.54}, "in_equilibrium_with": ["the phases into which the crystal would decompose, in its place", "elemental Cu", "N₂ gas at 1000 K and 1 bar", "solid Sc₂O₃ from the Materials Project"]}, "unpaired_electrons": {"0": 1, "-1": 0}, "capture_of_a_carrier": {"charge_before": 0, "captures": "electron", "zero_phonon_line_eV": 2.86, "relaxation_energy_eV": 0.47, "mean_phonon_energy_meV": 67, "huang_rhys_factor": 7.1, "classical_barrier_to_nonradiative_capture_eV": 3.02, "emission_peak_if_radiative_eV": 2.38, "emission_width_at_300_K_eV": 0.45}}, "ground_state": {"method": "r²SCAN", "program": "our DFT code", "energy_above_hull_meV_per_atom": 12, "magnetic_order": "none"}, "notes_on_the_results": {"notes": ["Aligned by the mean electrostatic potential, HSE06's valence-band top lies 0.71 eV below r²SCAN's, and its conduction-band bottom 0.38 eV above r²SCAN's, whose gap is 2.51 eV with the supercell's settings. Unless it is said below, a deep level stays put while those edges move, so its depth changes by that edge's shift.", "At the level (0/−1) the hole is localised on and around one Cu (one with 1 N and 1 O neighbours). Its energy is taken from the orbital that it empties, in the distorted cell with that orbital filled, since r²SCAN would spread it out, and moves with the valence-band top from r²SCAN to HSE06. It isn't known whether the defect can turn positive, since no starting structure put a second hole into the first one's distortion.", "At a charge of −1, it has 1 Cu at 1.79 Å and 3 Sc at 2.06 Å, where O had 1 Cu at 1.82 Å and 3 Sc at 2.12 Å. At a charge of 0 the defect has the localised hole. 51% of its orbital is on one Cu, with 22% on one N nearby. The Cu's bond to N, of 1.79 Å, shortens by 0.05 Å, and its bond to O, of 1.84 Å, shortens by 0.03 Å. Farther out, three Sc at 3.32 Å move most, by 0.07 Å outwards.", "These energies put the crystal 12 meV per atom above its competing phases of other formulas, which is within the functional's error, so it is taken as level with them, which narrows the chemical potentials' range or fixes them.", "At a charge of 0 the defect can capture an electron from the conduction-band bottom, which frees 2.86 eV. The atoms then move, by 1.5 amu^½ Å in mass-weighted distance, and give 0.47 eV to phonons, so the emission peaks at 2.38 eV. Of that relaxation, 0.21 eV is the correction for the cell's size, mostly for the ions' polarisation beyond it. The motion and its forces are only those within the cell. By the forces that set off that motion, the phonons' mean energy is 67 meV, and so the Huang–Rhys factor is 7.1. That makes the band 0.42 eV wide at half its height in the cold, and 0.45 eV at 300 K. The two states' parabolas cross 3.0 eV up, which is the classical barrier to capture without light. Any error in HSE06's gap passes into these energies. Stiff modes rule the phonons' mean energy, so the Huang–Rhys factor is a lower bound. In our tests in GaN, this method's emission peaks were 0.15 to 0.9 eV too low.", "Only the nearest neighbours are listed, so longer bonds may be left out. HSE06 often makes so wide a gap too narrow, by a few tenths of an eV or, in the widest, by over 2 eV, so levels may lie further from one edge or both than is given, and one just inside the true gap may be missed. The edges' error also passes into the formation energies of charged states, and of those with a shallow or localised carrier."]}, "run_times": {"this_property": ["Our DFT code, r²SCAN single point (4 atoms, 196 k-points): 3 s on 4 vCPUs (AMD EPYC).", "Our DFT code, HSE06 single point with band energies, 2 runs (4 atoms, 196 k-points): 7 s (bands at 1 k-point) and 23 s (bands at 3 k-points) on 16 vCPUs (AMD EPYC).", "Our DFT code, r²SCAN single point with band energies (4 atoms, 432 k-points, bands at 4 k-points): 3 s on 4 vCPUs (AMD EPYC).", "Our DFT code, r²SCAN DFPT Γ-point phonons, permittivity and Born charges with their ground state (4 atoms, 338 k-points, further k-points of its own for the field's response): 13 s on 4 vCPUs (AMD EPYC).", "pydefect, finite-size charge corrections, 10 runs: 2 to 4 s each on 4 vCPUs, summing to 26 s.", "Its runs, timed or not, include those on the perfect crystal, and any on an element, but not those behind its hull of competing phases."]}}